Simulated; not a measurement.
{"formula": "NiSb2O4", "space_group": "P4_2/mbc", "property": "a calculation that gave no result", "of": {"calculation": "a search for hops corrected by DFT", "settings": {"ion": "O", "by": "vacancy", "directions": 1}}, "method": {"name": "a search for hops corrected by DFT, for the crystal as relaxed in r²SCAN+U (U = 2.4 eV on Ni)", "program": "UPET 0.3.1, and the DFT code"}, "notes": ["The remaining notes are on the crystal's structure and ground state.", "In our tests on oxides of divalent Mn or Ni, the gap in r²SCAN with a U was mostly too narrow, by up to 1.8 eV.", "r²SCAN+U can choose the wrong magnetic order, or give one to a crystal that really has none."], "structure": {"cell": {"a": 8.436, "c": 5.948}, "sites": [["Ni", "4d", 0, 0.5, 0.25], ["Sb", "8h", 0.1645, 0.1725, 0], ["O", "8g", 0.1767, 0.6767, 0.25], ["O", "8h", 0.1367, 0.4011, 0]], "relaxed_in": "r²SCAN+U (U = 2.4 eV on Ni)", "starting_structure": "a measured one from the Crystallography Open Database"}, "ground_state": {"method": "r²SCAN+U", "program": "dft", "energy_above_hull_meV_per_atom": 0, "magnetic_order": "antiferromagnetic"}, "notes_on_the_results": {"notes": ["No barrier is given for O by vacancies, since DFT didn't settle the saddle in 10 steps from the learned potential's structure. The search ran in the learned potential PET-OMat, in a supercell of 56 atoms that repeats every 10.3 Å, with the crystal's lattice held. The vacancy is made by removing O²⁻, against a uniform background charge. As the potential relaxes it in this supercell, without DFT, the vacancy is lowest at O1. It is 0.02 eV higher at O2. In r²SCAN+U, O2 is the lowest, and O1 is 1.80 eV higher. As DFT relaxed O2, an atom moved 0.9 Å, so its energy may be another form's. Energies are counted from the vacancy's lowest form, and the potential's values, in the same supercell, are in brackets. Those values and all of the potential's other figures below come from structures that the potential relaxed and DFT didn't. The vacancy's hops calculated in r²SCAN+U are one from O2 to O2, of 3.01 Å, with its saddle at 0.96 eV (0.94); one from O2 to O1, of 2.78 Å, at 2.00 eV (1.24). DFT's steps broke off before they had settled the saddle at 2.00 eV, so that energy is only the last step's, and is no result. The potential's own energies, on structures that it relaxed and DFT didn't, give 0.94 eV in this supercell. Taken as they stand, DFT's give a path along c at 0.96 eV. That figure comes from a run that broke down, so it is no result. The potential's own figures are also in doubt, since the top of a hop that may decide the barrier changes from 0.94 to 0.29 eV between supercells of 56 and 224 atoms. Within one search, any second potential only recalculates the energies, with no atom moved, and its figures aren't given here."]}, "run_times": {"this_calculation": ["The learned potential PET-OMat, relaxations and nudged elastic bands for a vacancy's hops, then single points of the smaller cell in MACE-MPA-0 (55 atoms, at least 6 paths, minima and saddles relaxed again with 223 atoms): 22 min on 16 vCPUs (AMD EPYC).", "The learned potential PET-OMat, finite-difference Hessian to precondition DFT's steps, 4 runs (55 atoms): 24 to 31 s each on 4 vCPUs, summing to 1.8 min.", "r²SCAN+U single point, 26 runs (55 atoms, 1 k-point, spin-polarised, charged cell): 21 s to 3.0 min each on 4 vCPUs, summing to 21 min.", "r²SCAN+U single point, 2 runs (55 atoms, 1 k-point, spin-polarised, charged cell): 12 to 13 s each on 16 vCPUs (AMD EPYC).", "Together these used 7.6 vCPU-hours."]}}